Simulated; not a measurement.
{"formula": "Ag2HgCl4", "space_group": "I-4", "property": "effective masses", "method": {"name": "r²SCAN+rVV10 without spin–orbit coupling or phonons, as the bare bands' conductivity masses, averaged over each edge's carriers at 300 K", "program": "The DFT code and BoltzTraP2 26.3.1"}, "notes": ["A carrier's mass is the harmonic mean over directions.", "The distance to the next band is the least at one k-point, among the states within 0.1 eV of the edge.", "Coordinates of k are in the reciprocal axes of the conventional cell.", "The remaining notes are on the crystal's structure and ground state.", "r²SCAN+rVV10 puts Cu's and Ag's filled d levels too high, so such a compound's gap is typically 1 to 2 eV too narrow, and can close."], "caution": "Some of these results are doubtful; see the notes after them.", "values": {"electron_mass_mₑ": 0.33, "electron_masses_by_direction_mₑ": {"in the ab plane": 0.3, "along c": 0.41}, "electron_density_of_states_mass_mₑ": 0.33, "effective_density_of_conduction_states_at_300_K_per_cm3": 4.7e+18, "conduction_bottom_at": "Γ", "distance_to_the_next_conduction_band_eV": 2.84, "hole_mass_mₑ": 6.0, "hole_masses_by_direction_mₑ": {"in the ab plane": 4.9, "along c": 10}, "hole_density_of_states_mass_mₑ": 6.2, "effective_density_of_valence_states_at_300_K_per_cm3": 3.9e+20, "valence_top_at": "zone-boundary point k = (0, 0, 1)", "distance_to_the_next_valence_band_eV": 0.23}, "structure": {"cell": {"a": 6.564, "c": 7.774}, "sites": [["Ag", "2a", 0, 0, 0], ["Ag", "2c", 0, 0.5, 0.25], ["Hg", "2b", 0, 0, 0.5], ["Cl", "8g", 0.2302, 0.2608, 0.6424]], "relaxed_in": "r²SCAN+rVV10", "starting_structure": "a calculated one from the Open Quantum Materials Database"}, "ground_state": {"method": "r²SCAN+rVV10", "program": "dft", "energy_above_hull_meV_per_atom": 71, "magnetic_order": "none"}, "notes_on_the_results": {"notes": ["The gap of these bands, 1.05 eV, is well under HSE06's with spin–orbit coupling, 2.05, so their edges may be other states than the real ones, or have other shapes.", "The remaining notes are on the crystal's structure and ground state.", "The crystal's relaxation moved far from the starting structure."], "on_the_method": {"known_error": "We have no test on bands as narrow as its holes', whose masses depend strongly on the functional, and whose real carriers often hop as small polarons."}}, "run_times": {"this_property": ["r²SCAN+rVV10 single point with band energies, 3 runs (7 atoms, 4×4×4 k-mesh): from 11 s (bands at 52 k-points) to 15 s (bands at 68 k-points) on 4 vCPUs (Intel Xeon), summing to 40 s.", "r²SCAN+rVV10 single point with band energies, 3 runs (7 atoms, 4×4×4 k-mesh): from 10 s to 15 s (both of those: bands at 320 k-points) on 16 vCPUs (Intel Xeon), summing to 39 s.", "BoltzTraP2, band interpolation and Boltzmann transport (7 atoms, 3 bands, 442 irreducible k-points): 19 s on 4 vCPUs (Intel Xeon).", "Together these used 14 vCPU-minutes."]}}